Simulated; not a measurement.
{"formula": "SrYS2", "space_group": "R-3m", "property": "plasma frequency and Fermi velocity", "method": {"name": "r²SCAN", "program": "The DFT code and BoltzTraP2 26.3.1", "known_error": "In our tests on 28 metals, its plasma frequencies missed the measured ones by 13% in the median and were mostly too high, most of all in the magnets Fe and FeSn, at 1.7 and 2.6 times the measured."}, "notes": ["BoltzTraP2 interpolated the bands from 663 irreducible k-points. The sums over the Fermi surface are at 300 K, without spin–orbit coupling. The plasma frequency is Drude's, unscreened. All electrons are taken to have one mean free path λ, which isn't calculated. Correlations that make electrons heavier are left out."], "structure": {"cell": {"a": 4.032, "c": 20.263}, "sites": [["Sr", "3a", 0, 0, 0], ["Y", "3b", 0, 0, 0.5], ["S", "6c", 0, 0, 0.2432]], "relaxed_in": "r²SCAN", "starting_structure": "a calculated one from the Alexandria database"}, "values": {"plasma_frequency_eV": 4.46, "rms_fermi_velocity_1e5_m_per_s": 7.14, "resistivity_times_mean_free_path_1e-16_ohm_m2": 18.3, "lowest_plasma_frequency_eV": 3.92, "highest_plasma_frequency_eV": 4.7, "resistivity_times_mean_free_path_along_best_axis_1e-16_ohm_m2": 16.7, "resistivity_times_mean_free_path_along_worst_axis_1e-16_ohm_m2": 22.8}, "ground_state": {"method": "r²SCAN", "program": "dft", "energy_above_hull_meV_per_atom": 29, "magnetic_order": "none"}, "notes_on_the_results": {"notes": ["The plasma frequency is 4.70 eV in the ab plane and 3.92 along c, with a root mean square of 4.46. On their own k-mesh, these sums have 0.35 states per eV and atom at the Fermi level.", "The resistivity times λ is 16.7 × 10⁻¹⁶ Ω m² in the ab plane and 22.8 along c, with a harmonic mean of 18.3."]}, "run_times": {"this_property": ["r²SCAN single point with band energies, 4 runs (4 atoms, 500 k-points): from 10 s (bands at 98 k-points) to 12 s (bands at 320 k-points) on 4 vCPUs (AMD EPYC), summing to 43 s.", "r²SCAN single point with band energies (4 atoms, 500 k-points, bands at 663 k-points): 7 s on 16 vCPUs (AMD EPYC).", "BoltzTraP2, band interpolation and Boltzmann transport, 3 runs (4 atoms, 2 bands): from 5 s (98 irreducible k-points) to 6 s (663 irreducible k-points) on 4 vCPUs (Intel Xeon), summing to 17 s.", "Together these used 5.9 vCPU-minutes."]}}